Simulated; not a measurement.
{"formula": "CoRh2GeO6", "space_group": "R3", "property": "Bader charges", "method": {"name": "r²SCAN+U (U = 2.3 eV on Co), with Bader's analysis of the density", "program": "our DFT code", "known_error": "In our tests on over 100 crystals, our DFT code's and VASP's mean charges of an element differed by 0.01 e in the median, and by about 0.3 e at most, in perchlorates, where our DFT code's match a calculation with all the electrons."}, "notes": ["A Bader charge is not an oxidation state: in a salt it's usually smaller, and in an alloy it also counts how the atoms share the space.", "Our own script averages the atoms' charges, and gives any maximum of the density on a bond between two like atoms of a non-metal or metalloid to those atoms.", "The remaining notes are on the crystal's structure and ground state.", "In our tests on oxides, the gap in r²SCAN with a U missed measured ones by 0.5 eV on average, and was about as often too wide as too narrow.", "r²SCAN+U can choose the wrong magnetic order, or give one to a crystal that really has none."], "caution": "The crystal's structure or ground state is in some doubt; see the notes after the results.", "values": {"mean_charges_e": {"Co": 1.43, "Rh": 1.37, "Ge": 2.47, "O": -1.11}, "mean_basin_volumes_Å3": {"Co": 9.0, "Rh": 11.9, "Ge": 6.4, "O": 10.5}}, "structure": {"cell": {"a": 5.083, "c": 13.714}, "sites": [["Co", "3a", 0, 0, 0], ["Rh", "3a", 0, 0, 0.2037], ["Rh", "3a", 0, 0, 0.7062], ["Ge", "3a", 0, 0, 0.5076], ["O", "9b", 0.0024, 0.7115, 0.6033], ["O", "9b", 0.0066, 0.3606, 0.7788]], "relaxed_in": "r²SCAN+U (U = 2.3 eV on Co)", "starting_structure": "a calculated one from the Alexandria database"}, "ground_state": {"method": "r²SCAN+U", "program": "our DFT code", "energy_above_hull_meV_per_atom": 31, "magnetic_order": "ferromagnetic", "kind_of_order_is_decided_in_this_method": false}, "notes_on_the_results": {"notes": ["The remaining notes are on the crystal's structure and ground state.", "The magnetic order is undecided, since the lowest states are too close to rank with confidence.", "The gap depends on the order: in r²SCAN+U and on the same k-points, another state, with opposed spins and no net moment, has a gap that is 0.05 eV wider."]}, "run_times": {"this_property": ["Our DFT code, r²SCAN+U single point with Bader charges (10 atoms, 8×8×8 k-mesh, spin-polarised): 32 s on 16 vCPUs (AMD EPYC)."]}}